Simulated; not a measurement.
{"formula": "Ru2SeS3", "space_group": "P2_1", "property": "core-level shift in X-ray photoemission", "of": {"line": "Se 3d", "reference": "2H-NbSe₂, in space group 194"}, "method": {"name": "r²SCAN without spin–orbit coupling, with a core electron taken out of one atom in a supercell of 48 atoms, and the valence electrons relaxed (ΔSCF). Our own script subtracts the reference crystal's result", "program": "VASP 6.6.1, with our DFT code and pydefect 0.10.1 for a charged supercell's images", "known_error": "In our tests on 31 lines of mostly covalent crystals with a gap and no oxygen or halogen, it missed the measured shifts by 0.3 eV on average, usually too high, and by about 0.9 in diamond, AlN and ZnS, while in ionic oxides most shifts were about 1 eV too high."}, "notes": ["The hole leaves the supercell charged. The screening part includes a correction of +0.15 eV for its periodic images, with the electrons' permittivity of 14.8 to 15.2 that our DFT code gives in r²SCAN.", "Counted from the valence band's top, as the known error's measurements of such crystals are too, a shift tells as much of that top as of the atom's charge. Counted from the Fermi level, as most spectra are, the line would lie higher by up to that top's real distance from the conduction band. The top is r²SCAN's, whose error differs between kinds of state, so a small shift between two crystals with unlike tops may be the functional's.", "A positive shift is a higher binding energy than the reference's. The initial-state part is from the level's depth in the ground state, and the screening part is positive where the hole is screened less well than in the reference. Satellites, vibrations and surfaces are left out.", "The level's depth is from the crystal's own cell, and the screening part from two runs of the supercell with the same settings, with the hole and without. There the hole's atom is a species of its own, and the others may have softer PAW files.", "The reference was calculated at its measured structure."], "structure": {"cell": {"a": 5.72, "b": 5.721, "c": 5.724, "beta": 90.69}, "sites": [["Ru", "2a", -0.0001, 0, 0.2594], ["Ru", "2a", 0.4925, 0.5082, 0.2515], ["Se", "2a", 0.1172, 0.8889, 0.8667], ["S", "2a", 0.1155, 0.6205, 0.3681], ["S", "2a", 0.3869, 0.1188, 0.3642], ["S", "2a", 0.3878, 0.3928, 0.8591]], "relaxed_in": "r²SCAN", "starting_structure": "a calculated one from the Materials Project"}, "values": {"binding_energy_from_the_valence_band_top_eV": 54.2, "binding_energy_shift_eV": 1.1, "initial_state_part_eV": 0.9, "screening_part_eV": 0.2, "counted_from": "the valence band's top", "reference_counted_from": "the Fermi level"}, "ground_state": {"method": "r²SCAN", "program": "our DFT code", "energy_above_hull_meV_per_atom": 25, "magnetic_order": "none"}, "notes_on_the_results": {"notes": ["The remaining notes are on the crystal's structure and ground state.", "At its size, the gap in r²SCAN is typically 20 to 40% too narrow, by our tests, and can be under half the real one."]}, "run_times": {"this_property": ["Our DFT code, r²SCAN DFPT permittivity and Born charges with their ground state (12 atoms, 180 k-points, further k-points of its own for the field's response): 41 s on 16 vCPUs (AMD EPYC).", "pydefect, image-charge correction: 2 s on 4 vCPUs (AMD EPYC).", "Its runs, timed or not, include those on its reference."]}}